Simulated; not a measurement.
{"formula": "ZrNiSn", "space_group": "F-43m", "property": "the gap and the moments in HISS, a hybrid with two range separations", "method": {"name": "a middle-range hybrid, starting from the crystal as relaxed in r²SCAN", "program": "dft", "run_in": "HISS", "in_general": "HISS has exact exchange only at middle range (Lucero et al., 2012). Spin–orbit coupling and zero-point motion are left out. Allowing for those, in our tests it usually beat HSE06 in main-group semiconductors above 1.5 eV (tetrahedral ones mostly within 0.3), copper and silver halides, and wide-gap ionic crystals, though there it stays too narrow. Narrower gaps were too wide, and transition-metal oxides' by up to 3 eV. The DFT code gives the levels and the moments, and our own scripts find the band edges among them.", "caveats": ["The authors of HISS fitted its three parameters partly to the band gaps of a small set of solids, and this crystal may have been among them."]}, "notes": ["The DFT code calculated the crystal as relaxed in r²SCAN, with no atom moved, in HISS, which has exact exchange only at middle range, on PBE: at most 36%, where two electrons are 0.8 Å apart, and none where they meet or are far apart."], "structure": {"cell": {"a": 6.114}, "sites": [["Zr", "4a", 0, 0, 0], ["Ni", "4c", 0.25, 0.25, 0.25], ["Sn", "4b", 0.5, 0.5, 0.5]], "relaxed_in": "r²SCAN", "starting_structure": "a calculated one from the Materials Project"}, "values": {"band_gap_by_HISS_in_eV": 0.5, "excess_of_the_least_direct_gap_over_the_band_gap_by_HISS_in_eV": 0.89}, "notes_on_the_results": {"notes": ["Band gap (HISS): 0.50 eV, indirect, from Γ to X. The least direct gap is 1.39 eV, at X. r²SCAN's own gap is 0.61 eV, and its least direct gap is 1.16 eV."]}, "run_times": {"this_calculation": ["HISS single point with band energies (3 atoms, 7×7×7 k-mesh, bands at 2 k-points): 55 s on 16 vCPUs (AMD EPYC)."]}}